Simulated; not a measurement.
{"formula": "Cu2HgGeSeS3", "space_group": "Cm", "property": "Seebeck coefficient against doping and temperature", "of": {"carriers": "electrons"}, "method": {"name": "Boltzmann equation at a constant relaxation time, on r²SCAN's bands with spin–orbit coupling", "program": "The DFT code and BoltzTraP2 26.3.1", "known_error": "In our tests on 18 doped crystals with gaps under 1 eV in r²SCAN, it missed 76 measured coefficients by 24 μV/K in the median, and nine in ten by under 100."}, "notes": ["BoltzTraP2 interpolated the bands from 554 k-points that symmetry leaves distinct, and misses further points near the edges by about 1 meV.", "The undoped values hang on the gap, and the coefficient above all on the assumption that electrons and holes have the same relaxation time. At 300 K they hold only for a perfect crystal, since a real one's defects can outnumber so few carriers.", "Each mass is that of one parabolic band with as many electrons and the same conductivity or Seebeck coefficient. Those are of the electrons alone, and count the undoped crystal's own among them.", "The values without an axis are for grains of all orientations side by side. In so low a symmetry the axes are the conductivity's principal ones, which are found anew at each doping and temperature.", "While one sign of carrier conducts, the coefficient depends on how the relaxation time changes with energy, and not on its length. The second set of values has scattering in proportion to the density of states, which in doped crystals missed measurements by more, nearly always falling short, and sometimes had the wrong sign.", "Doping only moves the Fermi level in the static crystal's bands, which is crude at 10²¹ per cm³. Phonon drag and polarons are left out, and whether the crystal can be so doped or so heated isn't calculated.", "The remaining notes are on the crystal's structure and ground state.", "r²SCAN puts Cu's and Ag's filled d levels too high, so such a compound's gap is typically 0.6 to 1.1 eV too narrow, and can close."], "caution": "Some of these results are doubtful; see the notes after them.", "structure": {"cell": {"a": 7.894, "b": 7.877, "c": 6.596, "beta": 126.21}, "sites": [["Cu", "4b", 0, 0.2351, 0], ["Hg", "2a", 0.4911, 0, 0.4839], ["Ge", "2a", 0.9815, 0, 0.4806], ["Se", "2a", 0.3548, 0, 0.7649], ["S", "2a", 0.8938, 0, 0.7505], ["S", "4b", 0.3546, 0.2751, 0.2156]], "relaxed_in": "r²SCAN", "starting_structure": "a calculated one from the Open Quantum Materials Database"}, "values": {"net_doping_per_cm3": [1e+18, 1e+19, 1e+20, 1e+21], "seebeck_coefficient_microvolt_per_K": {"300 K": [-179, -66, -40, null], "600 K": [-148, -126, -81, null], "900 K": [-101, -134, -120, null]}, "seebeck_coefficient_with_scattering_by_density_of_states_microvolt_per_K": {"300 K": [-115, -17, 26, null], "600 K": [-132, -50, 21, null], "900 K": [-95, -69, 10, null]}, "seebeck_coefficient_by_axis_microvolt_per_K": {"best conducting": {"300 K": [-176, -63, -42, null], "600 K": [-142, -121, -84, null], "900 K": [-94, -126, -129, null]}, "second": {"300 K": [-181, -67, -45, null], "600 K": [-161, -128, -88, null], "900 K": [-94, -142, -123, null]}, "third": {"300 K": [-182, -68, -34, null], "600 K": [-143, -130, -70, null], "900 K": [-117, -136, -105, null]}}, "conductivity_over_relaxation_time_1e18_per_ohm_m_s": {"300 K": [0.28, 2.0, 10, null], "600 K": [0.57, 1.8, 10, null], "900 K": [1.7, 2.2, 9.8, null]}, "conductivity_over_relaxation_time_by_axis_1e18_per_ohm_m_s": {"best conducting": {"300 K": [0.33, 2.2, 11, null], "600 K": [0.64, 2.0, 10, null], "900 K": [1.8, 2.4, 10, null]}, "second": {"300 K": [0.27, 1.9, 11, null], "600 K": [0.55, 1.8, 10, null], "900 K": [1.6, 2.2, 10, null]}, "third": {"300 K": [0.26, 1.8, 10, null], "600 K": [0.53, 1.7, 9.6, null], "900 K": [1.6, 2.2, 9.1, null]}}, "undoped_seebeck_coefficient_microvolt_per_K": {"300 K": -270, "600 K": -128, "900 K": -95}, "undoped_seebeck_coefficient_with_scattering_by_density_of_states_microvolt_per_K": {"300 K": -325, "600 K": -148, "900 K": -98}, "undoped_seebeck_coefficient_by_axis_microvolt_per_K": {"best conducting": {"300 K": -245, "600 K": -121, "900 K": -88}, "second": {"300 K": -308, "600 K": -147, "900 K": -86}, "third": {"300 K": -262, "600 K": -118, "900 K": -111}}, "undoped_conductivity_over_relaxation_time_1e18_per_ohm_m_s": {"300 K": 0.023, "600 K": 0.48, "900 K": 1.6}, "undoped_conductivity_over_relaxation_time_by_axis_1e18_per_ohm_m_s": {"best conducting": {"300 K": 0.027, "600 K": 0.54, "900 K": 1.7}, "second": {"300 K": 0.021, "600 K": 0.46, "900 K": 1.6}, "third": {"300 K": 0.02, "600 K": 0.45, "900 K": 1.6}}, "undoped_carriers_of_each_sign_per_cm3": {"300 K": 6.6e+16, "600 K": 2e+18, "900 K": 8.8e+18}, "fermi_level_above_the_conduction_band_bottom_eV": {"300 K": [0.03, 0.16, 0.45, null], "600 K": [0.03, 0.14, 0.42, null], "900 K": [0.08, 0.13, 0.39, null]}, "conductivity_mass_in_electron_masses": {"300 K": [0.099, 0.14, 0.27, null], "600 K": [0.13, 0.16, 0.28, null], "900 K": [0.18, 0.19, 0.29, null]}, "seebeck_mass_in_electron_masses": {"300 K": [0.08, 0.1, 0.29, null], "600 K": [0.1, 0.12, 0.3, null], "900 K": [0.14, 0.15, 0.32, null]}, "highest_power_factor_over_relaxation_time_1e10_W_per_m_K2_s": {"300 K": 2.7, "600 K": 9.8, "900 K": 20}, "doping_at_that_power_factor_per_cm3": {"300 K": 1e+20, "600 K": 2e+20, "900 K": 2e+20}, "seebeck_coefficient_at_that_power_factor_microvolt_per_K": {"300 K": -44, "600 K": -80, "900 K": -108}, "with_a_coefficient_of_at_least_100_microvolt_per_K": {"highest_power_factor_over_relaxation_time_1e10_W_per_m_K2_s": {"300 K": 0.97, "600 K": 3.1}, "doping_at_that_power_factor_per_cm3": {"300 K": 2e+18, "600 K": 2e+19}, "seebeck_coefficient_at_that_power_factor_microvolt_per_K": {"300 K": -129, "600 K": -101}}, "gap_of_these_bands_eV": 0.22}, "ground_state": {"method": "r²SCAN", "program": "dft", "energy_above_hull_meV_per_atom": 24, "magnetic_order": "none"}, "notes_on_the_results": {"notes": ["The undoped crystal's own electrons and holes change the coefficient by 10 μV/K or more up to 10¹⁸ per cm³ at 600 K and up to 10¹⁹ at 900 K, and the second set's often at heavier doping and lower temperature too. Those values hang on the gap, and on giving electrons and holes the same relaxation time. r²SCAN usually makes a gap too narrow. HSE06 gives these bands a gap of 0.95 eV.", "The bands have a gap of 0.22 eV, against a gap of 0.23 eV without spin–orbit coupling.", "Within 0.3 eV of their bottom, the conduction bands have minima at Γ (one valley).", "A null Seebeck coefficient at one doping is where the Fermi level would lie over 0.5 eV beyond the gap, which wasn't calculated.", "The highest power factor is sought among the dopings of 10¹⁷ to 10²¹ per cm³ that give the coefficient the carriers' own sign, and leave the Fermi level within 0.5 eV of the gap. At 300, 600 and 900 K it is still rising at one of those limits. At 300 and 600 K its coefficient is under 100 μV/K in size, so the carriers' own conduction of heat would leave a poor thermoelectric."]}, "run_times": {"this_property": ["r²SCAN+SOC single point with band energies, 4 runs (8 atoms, 120 k-points): from 26 s (bands at 29 k-points) to 77 s (bands at 223 k-points) on 16 vCPUs (AMD EPYC), summing to 3.3 min.", "BoltzTraP2, band interpolation and Boltzmann transport (8 atoms, 10 bands, 554 irreducible k-points): 24 s on 4 vCPUs (AMD EPYC).", "BoltzTraP2, band interpolation and search for valleys (8 atoms, 10 bands, 554 irreducible k-points): 22 s on 4 vCPUs (AMD EPYC).", "Together these used 55 vCPU-minutes."]}}